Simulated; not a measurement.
{"material": "amorphous Hf₅₉Ta₄₁ oxide", "family": "amorphous high-κ oxides", "design": {"base": "Hf", "second": "Ta", "second_percent": 41, "third": null, "third_percent": 0, "fourth": null, "fourth_percent": 0, "nitrogen": 0}, "nominal_atomic_percent": {"Hf": 18.41, "O": 68.8, "Ta": 12.79}, "method": "One cell of this glass, which learned potentials quenched from the melt and DFT then relaxed. One cell's values scatter about the glass's. Springs kept the hot anions from pairing. So fast a quench leaves more disorder than a real glass has, and the composition may really crystallise or unmix. VASP then calculated the cells in r²SCAN+rVV10 at one k-point, without spin. A learned potential proposes how the ions follow a strain or a field, and directions in which it slides are pinned. That can leave one cell's modulus a fifth too high. The moduli are Voigt's averages, an upper bound. Neighbours are counted within 1.32 times the cation's usual distance to its three nearest anions, and their means are over the cations. The mean bond length averages each kind of bond's median. The formation energy is from the elements' crystals and molecules, with no correction. The electrons' responses are plain r²SCAN's. The spectrum is of independent electrons on a finer mesh, with the empty bands raised by HSE06's shift. Tauc's line is fitted where α is 30,000 to 200,000 per cm, and no gap is given where it ends well below the cells' lowest transitions. The index is at 633 nm, from ε∞ in a finite field, with that spectrum's dispersion.", "check_against_measurements": {"summary": "Against measurements on dense films and bulk glasses of oxides and oxynitrides, this method's mean error, and its root-mean-square error in a change, were: density 1% low and 5% (45 cases); Young's modulus 18% low and 21% (29 cases); index 1% high and 3% (34 cases); dielectric constant κ 3% low and 37% (76 cases); Tauc gap 13% low and 23% (31 cases, and 1 with no value). Over amorphous materials of all sorts, they were 1% high and 2% for 50 bond lengths, and 1% high and 13% for 53 coordination numbers. No formation energy or thermal conductivity was compared.", "properties": {"density": {"bar": "met", "least_change_taken_as_resolved": "12%"}, "Young's modulus": {"bar": "missed, with an error in a change of 21% (23% among films), against a bar of 11% and 64% for predicting no change", "least_change_taken_as_resolved": "26%"}, "refractive index": {"bar": "missed, with an error in a change of 4.1% among films, against a bar of 3.5% and 19% for predicting no change", "least_change_taken_as_resolved": "7%"}, "dielectric constant κ": {"bar": "missed, with an error in a change of 37% (45% among films), against a bar of 15% and 90% for predicting no change", "least_change_taken_as_resolved": "57%"}, "Tauc gap": {"bar": "missed, with an error in a change of 23%, against a bar of 9% and 39% for predicting no change", "least_change_taken_as_resolved": "26%"}, "mean bond length": {"bar": "missed, with an error in a change of 2.7% among films, against a bar of 2% and 22% for predicting no change", "least_change_taken_as_resolved": "4%"}, "mean coordination number": {"bar": "missed, with an error in a change of 13% (15% among films), against a bar of 10% and 69% for predicting no change", "least_change_taken_as_resolved": "17%"}}}, "atoms_in_the_cell": {"Hf": 18, "O": 66, "Ta": 12}, "density_g_per_cm3": 8.421, "youngs_modulus_gpa": 111.058, "mean_coordination": 6.067, "mean_bond_length_angstrom": 2.045, "formation_energy_ev_per_atom": -3.418, "bulk_modulus_gpa": 89.762, "shear_modulus_gpa": 42.919, "failures": [], "structure_from_the_learned_potential": {"cubic_cell_side_angstrom": 10.896, "positions_angstrom": {"Hf": [[6.52, 2.672, 0.089], [9.401, 5.865, 1.455], [1.108, 7.658, 1.129], [5.121, 5.64, 10.3], [10.445, 1.412, 6.992], [4.366, 8.428, 1.496], [7.457, 9.516, 1.879], [8.343, 0.145, 4.866], [5.338, 9.594, 4.632], [5.209, 8.202, 8.173], [1.787, 7.531, 6.819], [10.44, 8.321, 4.273], [2.91, 0.142, 7.313], [3.233, 3.28, 10.553], [0.922, 9.505, 9.273], [6.742, 0.411, 7.838], [0.63, 2.661, 2.208], [10.608, 10.647, 1.887]], "O": [[1.322, 0.739, 2.867], [6.24, 6.654, 8.894], [9.066, 4.227, 4.458], [10.09, 5.047, 9.201], [8.365, 4.708, 7.203], [6.219, 2.259, 7.243], [2.692, 6.848, 5.132], [0.375, 9.45, 0.401], [5.734, 5.031, 6.44], [6.998, 4.424, 9.886], [1.559, 3.605, 9.479], [8.626, 0.266, 7.06], [1.327, 5.869, 7.759], [7.999, 7.538, 2.062], [9.757, 10.108, 9.164], [8.758, 10.597, 0.809], [5.068, 5.815, 3.843], [9.042, 9.045, 5.709], [0.553, 3.151, 6.608], [4.508, 8.467, 10.044], [0.044, 8.444, 7.701], [7.635, 4.906, 2.272], [5.402, 7.965, 5.851], [4.648, 1.569, 10.558], [10.44, 6.644, 5.458], [10.52, 7.117, 2.583], [7.596, 6.52, 4.584], [5.773, 8.277, 3.034], [2.581, 0.091, 9.464], [1.361, 7.586, 9.938], [9.657, 1.568, 2.709], [9.282, 9.735, 3.247], [3.471, 4.289, 5.806], [6.841, 10.505, 3.463], [2.264, 3.039, 1.275], [8.62, 6.527, 10.646], [0.918, 0.2, 7.649], [7.236, 1.054, 9.735], [8.637, 7.165, 7.79], [9.713, 2.045, 8.752], [2.588, 9.044, 7.857], [3.714, 9.762, 3.223], [7.776, 2.045, 4.505], [4.562, 4.004, 8.875], [3.838, 6.814, 7.458], [1.427, 3.402, 3.921], [8.58, 2.672, 0.301], [2.073, 1.072, 5.315], [10.027, 4.006, 2.08], [5.817, 9.944, 0.768], [3.151, 9.932, 0.775], [0.958, 9.199, 2.896], [3.424, 2.153, 7.108], [5.0, 3.977, 0.549], [0.004, 1.283, 0.471], [1.163, 9.094, 5.303], [3.085, 5.421, 10.354], [4.843, 10.505, 8.317], [7.12, 9.234, 8.152], [6.801, 2.37, 2.032], [6.43, 10.698, 5.882], [3.629, 10.167, 5.608], [10.222, 0.74, 5.165], [2.85, 7.28, 1.829], [5.553, 6.663, 1.11], [0.367, 5.828, 0.532]], "Ta": [[1.083, 5.419, 9.547], [2.131, 10.334, 4.111], [4.886, 3.516, 7.158], [9.049, 9.01, 7.648], [9.25, 1.195, 10.316], [4.255, 10.575, 10.356], [6.572, 6.39, 2.852], [4.4, 6.251, 5.614], [8.298, 5.627, 9.004], [8.352, 2.933, 2.969], [8.854, 5.586, 5.627], [2.046, 2.979, 5.584]]}}, "structure_relaxed_by_dft": {"cubic_cell_side_angstrom": 10.829, "positions_angstrom": {"Hf": [[6.455, 2.653, 0.15], [9.345, 5.857, 1.399], [1.135, 7.614, 1.109], [5.072, 5.609, 10.237], [10.363, 1.429, 6.94], [4.337, 8.334, 1.502], [7.412, 9.464, 1.864], [8.287, 0.14, 4.82], [5.303, 9.554, 4.595], [5.175, 8.147, 8.092], [1.742, 7.475, 6.768], [10.383, 8.255, 4.232], [2.873, 0.156, 7.27], [3.213, 3.21, 10.462], [0.901, 9.466, 9.234], [6.708, 0.405, 7.812], [0.642, 2.671, 2.195], [10.543, 10.591, 1.881]], "O": [[1.324, 0.752, 2.85], [6.214, 6.59, 8.804], [9.0, 4.258, 4.452], [10.012, 4.998, 9.152], [8.322, 4.583, 7.182], [6.234, 2.236, 7.18], [2.66, 6.835, 5.07], [0.33, 9.387, 0.393], [5.738, 5.025, 6.398], [6.958, 4.401, 9.874], [1.529, 3.52, 9.408], [8.583, 0.224, 7.016], [1.315, 5.793, 7.68], [7.974, 7.495, 2.016], [9.671, 10.052, 9.115], [8.692, 10.561, 0.8], [5.048, 5.767, 3.815], [8.986, 8.982, 5.648], [0.518, 3.174, 6.571], [4.501, 8.372, 9.979], [0.03, 8.382, 7.669], [7.593, 4.871, 2.235], [5.368, 7.928, 5.822], [4.606, 1.529, 10.539], [10.452, 6.608, 5.439], [10.466, 7.077, 2.545], [7.601, 6.528, 4.557], [5.772, 8.239, 3.022], [2.544, 0.134, 9.415], [1.367, 7.537, 9.862], [9.614, 1.561, 2.707], [9.202, 9.662, 3.205], [3.469, 4.298, 5.786], [6.781, 10.487, 3.424], [2.285, 3.021, 1.278], [8.594, 6.56, 10.51], [0.888, 0.214, 7.62], [7.173, 1.055, 9.703], [8.575, 7.054, 7.577], [9.585, 2.056, 8.675], [2.57, 8.995, 7.806], [3.699, 9.708, 3.176], [7.772, 2.058, 4.529], [4.577, 3.96, 8.834], [3.795, 6.758, 7.413], [1.421, 3.4, 3.909], [8.518, 2.673, 0.362], [2.045, 1.078, 5.311], [9.974, 4.007, 2.085], [5.736, 9.897, 0.774], [3.044, 9.737, 0.718], [0.961, 9.147, 2.871], [3.411, 2.159, 7.075], [4.943, 3.954, 0.56], [0.016, 1.296, 0.461], [1.146, 9.063, 5.282], [3.044, 5.367, 10.256], [4.808, 10.43, 8.278], [7.08, 9.15, 8.128], [6.726, 2.354, 2.089], [6.396, 10.62, 5.862], [3.608, 10.117, 5.57], [10.182, 0.7, 5.124], [2.848, 7.169, 1.861], [5.54, 6.619, 1.106], [0.382, 5.786, 0.518]], "Ta": [[1.067, 5.348, 9.475], [2.123, 10.285, 4.088], [4.901, 3.496, 7.105], [8.987, 8.954, 7.58], [9.186, 1.208, 10.263], [4.209, 10.46, 10.295], [6.565, 6.358, 2.856], [4.357, 6.21, 5.568], [8.205, 5.583, 8.917], [8.319, 2.946, 2.963], [8.823, 5.598, 5.673], [2.031, 2.99, 5.576]]}}, "run_times": ["melt and quench on the learned potential PET-MAD-S 1.6, 6 runs (96 to 103 atoms): 3,881 to 7,581 s each on 4 vCPUs (AMD EPYC, Intel Xeon).", "r²SCAN+rVV10 relaxation in VASP, 6 runs (96 to 103 atoms): 261 to 752 s each on 16 vCPUs (AMD EPYC, Intel Xeon).", "r²SCAN response to a field in VASP, 4 runs (96 to 103 atoms): 827 to 2,095 s each on 16 vCPUs (AMD EPYC, Intel Xeon).", "r²SCAN+rVV10 force constants in VASP, 4 runs (96 to 103 atoms): 476 to 887 s each on 16 vCPUs (AMD EPYC, Intel Xeon).", "r²SCAN+rVV10 elastic constants in VASP, 6 runs (96 to 103 atoms): 1,037 to 1,382 s each on 16 vCPUs (AMD EPYC, Intel Xeon).", "HSE06 levels in VASP, 4 runs (96 to 103 atoms): 204 to 336 s each on 16 vCPUs (AMD EPYC, Intel Xeon).", "r²SCAN optical spectrum in VASP, 4 runs (96 to 103 atoms): 518 to 847 s each on 16 vCPUs (AMD EPYC, Intel Xeon)."]}